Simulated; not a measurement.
{"formula": "CsUF6", "space_group": "R-3", "property": "electronic permittivity and Born charges", "method": {"name": "HSE06 perturbation theory, with the ions held, on the structure from r²SCAN+U (U = 1 eV on uranium), in its magnetic order", "program": "dft", "known_error": "In our tests of HSE06 on 15 magnetic insulators, beside four in which it gave no value or didn't finish, the electronic permittivity was typically 6% from the measured one, and no crystal's mean error was much over 10%, except in two compounds of Eu, whose values were 20 and 51% too high."}, "notes": ["The indices and the reflectance, at normal incidence, hold well below the gap and above the vibrations, and the polarisability is by Clausius and Mossotti's relation. A single permittivity is a mean over directions, and the single index and the reflectance follow from the mean electronic permittivity. The principal indices are listed lowest first, and the birefringence is their spread.", "Tensors have x along a and y in the plane of a and b, and a Born tensor is that of the atom at its site's listed position, with a row for each direction of the field.", "The structure's stability wasn't tested in HSE06.", "The values leave out spin–orbit coupling.", "The remaining notes are on the crystal's structure and ground state.", "The ground state's moments on uranium are the spins alone, without the orbital moments that spin–orbit coupling brings. The real moments on uranium, and their order, may be quite different, or they may vanish.", "In our tests on UO₂, CeO₂ and CeF₃, the gap in r²SCAN+U was about 1 to 3 eV too narrow (against the measured gaps in Chen and Kaltsoyannis, J. Phys. Chem. C 126, 11426, 2022; Lukens et al., Chemical Science, 2023; and Itoh et al., Journal of Luminescence, 2009).", "With spin–orbit coupling a gap in r²SCAN+U is usually too narrow, so it needn't be nearer the real one than the gap without.", "r²SCAN+U can choose the wrong magnetic order, or give one to a crystal that really has none."], "caution": "The crystal's structure or ground state is in some doubt; see the notes after the results.", "values": {"electronic_permittivity": 2.17, "refractive_index": 1.47, "principal_refractive_indices": [1.465, 1.465, 1.488], "birefringence": 0.023, "reflectance_below_the_gap": 0.037, "electronic_polarisability_Å3_per_formula_unit": 10.3, "electronic_permittivity_tensor": [[2.15, 0, 0], [0, 2.15, 0], [0, 0, 2.21]], "born_charges_e": [{"site": "Cs", "mean": 1.37, "tensor": [[1.42, -0.06, 0], [0.06, 1.42, 0], [0, 0, 1.28]]}, {"site": "U", "mean": 4.89, "tensor": [[4.72, 0.13, 0], [-0.13, 4.72, 0], [0, 0, 5.23]]}, {"site": "F", "mean": -1.04, "tensor": [[-0.62, 0.25, 0.22], [0.27, -1.43, -0.62], [0.21, -0.64, -1.08]]}]}, "structure": {"cell": {"a": 8.018, "c": 8.304}, "sites": [["Cs", "3a", 0, 0, 0], ["U", "3b", 0, 0, 0.5], ["F", "18f", 0.0462, 0.2268, 0.6506]], "relaxed_in": "r²SCAN+U (U = 1 eV on uranium)", "starting_structure": "a measured one from the Crystallography Open Database"}, "ground_state": {"method": "r²SCAN+U", "program": "dft", "energy_above_hull_meV_per_atom": 0, "magnetic_order": "ferromagnetic", "kind_of_order_is_decided_in_this_method": false}, "notes_on_the_results": {"notes": ["The remaining notes are on the crystal's structure and ground state.", "The magnetic order is undecided, since the lowest states are too close to rank with confidence."]}, "run_times": {"this_property": ["HSE06 single point (8 atoms, 3×3×3 k-mesh, spin-polarised): 32 s on 16 vCPUs (AMD EPYC).", "HSE06 DFPT permittivity and Born charges with their ground state (8 atoms, 3×3×3 k-mesh, spin-polarised): 4.2 min on 16 vCPUs (AMD EPYC).", "Together these used 76 vCPU-minutes."]}}